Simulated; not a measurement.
{"material": "amorphous SiO₂/largely crystalline HfO₂ with an oxide layer of 50% Ta and 50% Y, at 3.6×10¹⁴ cations/cm²", "family": "thinner and thicker dipole layers between amorphous silica and largely crystalline hafnia", "design": {"dopant": "Y", "codopant": "Ta", "share": 50, "cations": 4}, "added_cations_1e14_per_cm2": {"Ta": 1.81, "Y": 1.81}, "method": "Learned potentials made this structure. NEP89 quenched the two films, and PET-MAD relaxed them, and then, with every mass set to 25 u, melted the middle of the stack at 5000 K, held it at 3200 K for 4.5 ps, cooled it to 1400 K in 9 ps and then to 100 K, and relaxed it. r²SCAN at 500 eV (PAW, Γ point, dipole correction) then relaxed it for up to 12 steps, towards 0.12 eV/Å. Atoms tagged 0 stayed where the potentials put them, and those tagged 2 moved as one body. The undoped stacks' and crystalline oxides' values were calculated beforehand in the DFT code, with the same PAW files. A threshold shift is the vacuum step of a blank, which is the same stack with a layer of HfO₂, less this stack's. The blank's layer has as many cations as this one. What HSE06 adds to the blank is taken from a blank with eight. No cell was tested for whether bonds still join the silica to the hafnia.", "check_against_measurements": "At this dose the method failed its check. With La, Al and Y, mean shifts from the blank were 0.165 V off, where predicting no shift gives 0.166, though the three came out in the measured order. From the stack with no layer, which wasn't the check's zero, they were 0.05 V off. The measured values were interpolated or scaled from other doses, and the other elements and quantities are unchecked at this one. Measured with Ta alone, in other stacks: about +0.1 V from a cap of unknown dose (Sato et al., VLSI Symposium 2008). Measured with Y alone, in other stacks: −0.14 V for 0.1 nm of its oxide, and −0.22 V for 0.7 nm (Zheng et al., IEEE Transactions on Electron Devices, 2022).", "limits": "There is no silicon channel, gate metal or fixed charge, and the layer was put at the interface by hand. The potentials have no explicit long-range electrostatics. PET-MAD's energies favour large dipoles more than r²SCAN's do, so it probably exaggerates differences between layers. The slab's free faces can set its gap. The melt's height is fixed by an assumed volume for each oxide, which the added thickness mostly repeats.", "note": "This is one small glass. Its step scatters from glass to glass by 0.6 to 1.2 V, depending on the layer, so only the mean of many is a prediction. A state's shares are as the DFT code divides it among the atoms, and another division would give other shares.", "zero_of_the_shifts": "The blank only adds HfO₂ to HfO₂, which should shift nothing, yet its vacuum step lies 0.21 ± 0.05 V from that of the stack with no layer, for an unknown cause. So the zero of these shifts is unsure by about that much, and those from the blank were mostly more negative than the measured ones. This layer's mean shift is negative from the blank and positive from the stack with no layer, so the calculation doesn't show which way it moves a threshold.", "threshold_shift_of_all_cells_V": {"mean": -0.13, "standard_error": 0.082, "cells": 127, "mean_from_the_stack_with_no_layer": 0.084}, "r2SCAN": {"vacuum_step_hafnia_less_silica_eV": -1.661, "slab_gap_eV": 3.809, "highest_filled_state_shares": {"O": 0.96, "Si": 0.04, "Hf": 0.0, "Y": 0.0, "Ta": 0.0}, "lowest_empty_state_shares": {"O": 0.39, "Si": 0.0, "Hf": 0.6, "Y": 0.0, "Ta": 0.01}, "threshold_shift_V": 0.119, "largest_force_left_eV_per_angstrom": 0.189, "dopants": {"Ta": {"effective_coordination_number": 4.01, "oxygen_bond_angstrom": 1.859, "share_of_its_oxygens_on_Si": 0.5, "share_of_its_oxygens_on_Hf": 0.12}, "Y": {"effective_coordination_number": 5.26, "oxygen_bond_angstrom": 2.248, "share_of_its_oxygens_on_Si": 0.33, "share_of_its_oxygens_on_Hf": 0.67}}, "Si_O_Si_bridges": 43, "oxygens_on_one_Si": 11, "O_O_bonds": 0}, "structure_from_the_learned_potentials": {"cell_angstrom": [10.5, 10.5, 28.0], "elements": "O Si Si Si O O O Si O O O O O O O Si O O Si Si O O Si O O Si O O Si O Si O Si O Si O O O Si O O O O O Si Si O O O Si O O O O Si O O Si O O O O O Si O Si O Si Si Si O O O O O Hf O Hf O O Hf Hf Hf Hf Hf O O O Hf O O O O Hf O Hf O O O O O O O O O O O O O Hf O Hf Hf O Hf Hf O O O O Hf Hf O O O Hf O O Hf O Hf Hf Hf O O O Hf O O O O Hf O O O O Y O O Ta O O O Y Ta O", "tags": "111010100110101011000100100011101000011111101111011010101000010100111010111121111111212121222221221212221222122122211111211122211122221122122121111111111111", "positions_angstrom": [[0.023, 7.025, 14.387], [7.46, 9.777, 10.163], [1.4, 7.464, 13.607], [6.634, 8.382, 7.432], [4.726, 1.658, 14.398], [3.826, 2.789, 8.746], [9.058, 10.026, 10.057], [9.465, 2.589, 8.199], [0.504, 2.255, 7.736], [8.166, 6.36, 15.435], [10.327, 5.904, 10.708], [0.215, 10.23, 7.693], [7.146, 8.794, 11.409], [9.564, 5.928, 6.012], [6.93, 0.825, 10.339], [0.152, 10.073, 6.058], [2.927, 3.207, 13.673], [6.955, 3.489, 10.883], [8.408, 1.641, 5.763], [4.251, 2.934, 7.207], [5.741, 6.997, 7.433], [4.599, 9.144, 15.133], [5.97, 5.375, 7.354], [7.142, 5.053, 6.291], [6.706, 6.194, 11.026], [5.689, 0.572, 6.025], [8.088, 7.968, 6.888], [10.138, 7.206, 8.322], [0.068, 10.066, 10.621], [2.475, 7.355, 14.876], [6.206, 4.824, 10.369], [8.391, 1.663, 7.397], [3.646, 3.384, 10.329], [6.766, 9.087, 8.874], [2.854, 0.858, 6.07], [1.548, 0.157, 5.398], [4.211, 0.313, 5.355], [1.082, 0.632, 9.887], [0.469, 7.07, 9.721], [2.753, 0.603, 12.875], [4.632, 4.645, 10.618], [0.122, 0.225, 12.116], [2.183, 3.993, 10.646], [4.683, 4.481, 6.908], [8.904, 7.28, 14.29], [3.195, 8.624, 15.659], [6.033, 7.371, 13.355], [9.114, 2.37, 9.759], [3.076, 2.492, 6.145], [7.817, 2.144, 10.702], [1.94, 6.388, 9.845], [6.43, 4.784, 8.79], [0.721, 4.352, 12.512], [9.149, 4.119, 7.803], [7.07, 7.326, 12.126], [2.651, 0.53, 7.68], [0.572, 8.547, 10.455], [9.586, 7.378, 6.789], [9.504, 0.503, 5.364], [8.792, 3.213, 5.364], [6.974, 1.133, 5.174], [4.115, 2.297, 11.533], [6.045, 9.573, 6.519], [3.72, 1.882, 13.081], [5.433, 1.809, 7.061], [8.686, 4.574, 6.309], [4.835, 2.273, 19.205], [1.248, 0.171, 13.275], [1.37, 5.39, 11.183], [1.196, 0.878, 8.314], [8.39, 1.964, 12.215], [10.424, 8.464, 5.892], [8.328, 2.737, 19.197], [2.986, 1.816, 17.066], [6.969, 5.17, 17.806], [8.436, 6.484, 17.455], [10.12, 1.208, 21.011], [3.33, 3.476, 18.516], [4.881, 4.797, 19.124], [4.825, 3.432, 16.798], [4.959, 1.262, 16.514], [10.105, 3.421, 18.649], [8.326, 0.733, 16.816], [6.456, 9.254, 18.551], [6.62, 4.987, 22.399], [2.956, 5.297, 17.68], [4.872, 8.939, 22.764], [4.655, 10.266, 18.142], [4.872, 7.571, 21.293], [1.482, 4.618, 15.392], [3.116, 3.737, 20.814], [6.62, 6.455, 21.005], [10.124, 3.736, 20.817], [10.12, 4.986, 22.402], [3.118, 1.207, 21.008], [6.435, 3.463, 18.668], [4.867, 3.69, 22.764], [1.373, 8.936, 22.765], [5.104, 6.29, 15.75], [10.119, 6.455, 21.009], [1.402, 10.373, 18.542], [1.372, 3.689, 22.776], [1.369, 0.878, 22.826], [8.37, 0.882, 22.825], [7.936, 1.304, 14.911], [8.367, 6.134, 22.823], [6.627, 3.734, 20.816], [4.871, 0.88, 22.818], [8.184, 8.692, 14.648], [4.871, 2.321, 21.293], [6.628, 8.984, 20.81], [1.188, 0.87, 16.745], [1.37, 7.57, 21.291], [1.369, 6.132, 22.823], [8.371, 7.573, 21.291], [10.106, 9.038, 18.593], [8.249, 10.241, 18.653], [6.584, 7.67, 17.3], [1.44, 2.8, 19.104], [10.061, 2.173, 17.068], [10.12, 10.233, 22.397], [3.006, 9.15, 18.776], [1.375, 7.846, 19.129], [8.521, 6.904, 12.759], [3.122, 6.456, 21.009], [6.623, 10.236, 22.395], [10.122, 8.985, 20.81], [6.738, 1.985, 17.266], [4.888, 6.259, 17.781], [8.441, 7.706, 19.141], [1.37, 2.323, 21.3], [8.372, 2.325, 21.298], [3.119, 10.232, 22.395], [8.375, 3.69, 22.775], [3.26, 7.882, 17.144], [6.539, 3.85, 14.002], [3.119, 4.985, 22.4], [6.624, 1.207, 21.006], [4.834, 7.829, 19.178], [4.872, 6.132, 22.826], [8.374, 8.939, 22.767], [6.309, 8.073, 15.218], [3.12, 8.984, 20.808], [10.012, 5.158, 17.781], [1.879, 6.518, 12.423], [10.085, 7.669, 17.14], [4.647, 4.36, 14.864], [0.868, 1.345, 14.438], [9.546, 3.601, 14.481], [0.956, 3.489, 14.078], [6.62, 10.08, 16.538], [1.326, 9.068, 13.473], [10.034, 10.15, 16.792], [1.298, 6.358, 16.793], [8.016, 2.77, 13.855], [2.252, 9.893, 15.897]]}, "structure_after_r2SCAN": {"cell_angstrom": [10.5, 10.5, 28.0], "elements": "O Si Si Si O O O Si O O O O O O O Si O O Si Si O O Si O O Si O O Si O Si O Si O Si O O O Si O O O O O Si Si O O O Si O O O O Si O O Si O O O O O Si O Si O Si Si Si O O O O O Hf O Hf O O Hf Hf Hf Hf Hf O O O Hf O O O O Hf O Hf O O O O O O O O O O O O O Hf O Hf Hf O Hf Hf O O O O Hf Hf O O O Hf O O Hf O Hf Hf Hf O O O Hf O O O O Hf O O O O Y O O Ta O O O Y Ta O", "tags": "111010100110101011000100100011101000011111101111011010101000010100111010111121111111212121222221221212221222122122211111211122211122221122122121111111111111", "positions_angstrom": [[-0.161, 6.727, 14.246], [7.438, 9.819, 10.126], [1.256, 7.118, 13.563], [6.634, 8.382, 7.432], [4.616, 1.215, 14.2], [3.826, 2.789, 8.746], [9.046, 9.933, 10.014], [9.465, 2.589, 8.199], [0.504, 2.255, 7.736], [7.904, 6.099, 15.141], [10.26, 5.763, 10.663], [0.215, 10.23, 7.693], [7.007, 8.908, 11.387], [9.564, 5.928, 6.012], [6.955, 0.884, 10.233], [0.152, 10.073, 6.058], [2.791, 2.774, 13.501], [7.094, 3.539, 10.895], [8.408, 1.641, 5.763], [4.251, 2.934, 7.207], [5.741, 6.997, 7.433], [4.281, 8.644, 14.983], [5.97, 5.375, 7.354], [7.142, 5.053, 6.291], [6.689, 6.24, 10.928], [5.689, 0.572, 6.025], [8.088, 7.968, 6.888], [10.138, 7.206, 8.322], [0.061, 9.917, 10.556], [2.235, 6.827, 14.857], [6.234, 4.806, 10.371], [8.391, 1.663, 7.397], [3.676, 3.265, 10.334], [6.766, 9.087, 8.874], [2.854, 0.858, 6.07], [1.548, 0.157, 5.398], [4.211, 0.313, 5.355], [1.051, 0.551, 9.884], [0.45, 6.929, 9.699], [2.674, 0.228, 12.628], [4.691, 4.485, 10.711], [0.063, -0.099, 12.111], [2.204, 3.834, 10.658], [4.683, 4.481, 6.908], [8.778, 7.163, 14.245], [3.003, 8.019, 15.661], [5.927, 7.342, 13.198], [9.189, 2.357, 9.759], [3.076, 2.492, 6.145], [7.874, 2.154, 10.667], [1.881, 6.174, 9.796], [6.43, 4.784, 8.79], [0.562, 4.027, 12.396], [9.149, 4.119, 7.803], [6.989, 7.408, 12.004], [2.651, 0.53, 7.68], [0.595, 8.407, 10.416], [9.586, 7.378, 6.789], [9.504, 0.503, 5.364], [8.792, 3.213, 5.364], [6.974, 1.133, 5.174], [4.101, 2.048, 11.412], [6.045, 9.573, 6.519], [3.636, 1.492, 12.889], [5.433, 1.809, 7.061], [8.686, 4.574, 6.309], [4.683, 1.58, 18.963], [1.225, -0.185, 13.22], [1.284, 5.165, 11.126], [1.196, 0.878, 8.314], [8.438, 1.818, 12.149], [10.424, 8.464, 5.892], [8.135, 2.049, 18.985], [2.886, 1.202, 16.847], [6.828, 4.468, 17.497], [8.244, 5.857, 17.198], [9.93, 0.459, 20.759], [3.192, 2.801, 18.295], [4.75, 4.116, 18.914], [4.768, 2.764, 16.633], [4.833, 0.596, 16.297], [9.858, 2.767, 18.392], [8.154, -0.228, 16.305], [6.211, 8.608, 18.41], [6.43, 4.238, 22.148], [2.858, 4.574, 17.409], [4.682, 8.19, 22.512], [4.465, 9.612, 18.041], [4.682, 6.822, 21.042], [1.368, 4.179, 15.206], [2.926, 2.988, 20.562], [6.43, 5.706, 20.753], [9.934, 2.987, 20.565], [9.93, 4.236, 22.151], [2.928, 0.458, 20.757], [6.29, 2.741, 18.369], [4.677, 2.941, 22.513], [1.183, 8.187, 22.514], [4.967, 5.763, 15.529], [9.929, 5.706, 20.758], [1.122, 9.762, 18.635], [1.182, 2.94, 22.525], [1.179, 0.129, 22.574], [8.18, 0.133, 22.573], [7.706, 0.828, 14.644], [8.177, 5.385, 22.572], [6.437, 2.985, 20.565], [4.681, 0.131, 22.566], [8.126, 8.525, 14.895], [4.681, 1.572, 21.041], [6.438, 8.235, 20.559], [1.003, 0.381, 16.912], [1.18, 6.821, 21.039], [1.179, 5.383, 22.572], [8.181, 6.824, 21.04], [9.907, 8.37, 18.375], [8.058, 9.453, 18.272], [6.419, 7.044, 17.175], [1.221, 2.034, 18.714], [9.776, 1.492, 16.87], [9.93, 9.484, 22.145], [2.769, 8.53, 18.514], [1.2, 7.114, 18.83], [8.444, 7.126, 12.668], [2.932, 5.707, 20.757], [6.433, 9.487, 22.144], [9.932, 8.236, 20.558], [6.638, 1.179, 17.031], [4.769, 5.597, 17.599], [8.313, 6.936, 18.933], [1.18, 1.574, 21.048], [8.182, 1.576, 21.046], [2.929, 9.483, 22.144], [8.185, 2.941, 22.523], [3.239, 7.128, 17.033], [6.408, 3.489, 13.931], [2.929, 4.236, 22.149], [6.434, 0.458, 20.754], [4.677, 7.129, 18.994], [4.682, 5.384, 22.575], [8.184, 8.19, 22.515], [6.05, 7.579, 15.13], [2.93, 8.235, 20.557], [9.816, 4.516, 17.544], [1.789, 6.214, 12.376], [9.873, 7.036, 16.89], [4.463, 3.788, 14.76], [0.881, 0.908, 14.415], [9.456, 3.135, 14.506], [0.823, 3.066, 13.912], [6.25, 9.403, 16.286], [1.349, 8.738, 13.554], [10.011, 9.523, 16.614], [1.154, 5.765, 16.758], [7.89, 2.422, 13.816], [2.124, 9.168, 16.363]]}, "run_times": ["melt and quench of 2 cells with the learned potential PET-MAD, 64 runs (156 atoms): 2,221 to 5,518 s each on 4 vCPUs (AMD EPYC, Intel Xeon).", "r²SCAN relaxation, 127 runs (156 atoms): 96 to 543 s each on 16 vCPUs (AMD EPYC, Intel Xeon).", "HSE06 single point, 4 runs (156 atoms): 345 to 803 s each on 16 vCPUs (AMD EPYC, Intel Xeon)."]}